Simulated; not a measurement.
{"material": "amorphous SiO₂/largely crystalline HfO₂ with an oxide layer of 50% Al and 50% Bi", "family": "dipole layers between amorphous silica and largely crystalline hafnia", "design": {"dopant": "Bi", "codopant": "Al", "share": 50}, "added_cations_1e14_per_cm2": {"Al": 3.63, "Bi": 3.63}, "method": "Learned potentials made this structure. NEP89 quenched the two films, and PET-MAD relaxed them, and then, with every mass set to 25 u, melted the middle of the stack at 5000 K, held it at 3200 K for 4.5 ps, cooled it to 1400 K in 9 ps and then to 100 K, and relaxed it. r²SCAN at 500 eV (PAW, Γ point, dipole correction) then relaxed it for up to 12 steps, towards 0.12 eV/Å. Atoms tagged 0 stayed where the potentials put them, and those tagged 2 moved as one body. The undoped stacks' and crystalline oxides' values were calculated beforehand in the DFT code, with the same PAW files. A threshold shift is the vacuum step of a blank, which is the same stack with a layer of HfO₂, less this stack's.", "check_against_measurements": "This method missed its check: for six elements, differences between mean shifts were 0.32 V off, where 0.25 was allowed and predicting no change gives 0.44. That supports a large change's direction, and not its size. The other quantities are unchecked. Measured with Al alone, in other stacks: +40 mV for each 10¹⁴/cm² (Suarez-Segovia et al., IEEE Electron Device Letters), and +0.12 V for 0.56 nm of its oxide (Zheng et al., IEEE Transactions on Electron Devices, 2022). No measured shift was compared for Bi.", "limits": "There is no silicon channel, gate metal or fixed charge, and the layer was put at the interface by hand. The potentials have no explicit long-range electrostatics. PET-MAD's energies favour large dipoles more than r²SCAN's do, so it probably exaggerates differences between layers. The slab's free faces can set its gap. The melt's height is fixed by an assumed volume for each oxide, which the added thickness mostly repeats.", "note": "This is one small glass. Its step scatters from glass to glass by 0.6 to 1.2 V, depending on the layer, so only the mean of many is a prediction. A state's shares are as the DFT code divides it among the atoms, and another division would give other shares.", "zero_of_the_shifts": "The blank only adds HfO₂ to HfO₂, which should shift nothing, yet its vacuum step lies 0.26 ± 0.05 V from that of the stack with no layer, for an unknown cause. So the zero of these shifts is unsure by about that much, and those from the blank were mostly more negative than the measured ones.", "threshold_shift_of_all_cells_V": {"mean": -0.333, "standard_error": 0.073, "cells": 126, "mean_from_the_stack_with_no_layer": -0.07}, "r2SCAN": {"vacuum_step_hafnia_less_silica_eV": -0.711, "slab_gap_eV": 3.527, "highest_filled_state_shares": {"O": 0.96, "Si": 0.0, "Hf": 0.04, "Al": 0.0, "Bi": 0.0}, "lowest_empty_state_shares": {"O": 0.45, "Si": 0.01, "Hf": 0.08, "Al": 0.01, "Bi": 0.45}, "threshold_shift_V": -0.979, "largest_force_left_eV_per_angstrom": 0.078, "dopants": {"Al": {"effective_coordination_number": 3.69, "oxygen_bond_angstrom": 1.739, "share_of_its_oxygens_on_Si": 0.53, "share_of_its_oxygens_on_Hf": 0.47}, "Bi": {"effective_coordination_number": 3.42, "oxygen_bond_angstrom": 2.192, "share_of_its_oxygens_on_Si": 0.13, "share_of_its_oxygens_on_Hf": 0.87}}, "Si_O_Si_bridges": 43, "oxygens_on_one_Si": 10, "O_O_bonds": 0}, "structure_from_the_learned_potentials": {"cell_angstrom": [10.5, 10.5, 29.0], "elements": "O O O O O O O O O Si O O Si Si O Si Si Si O O O O O O O Si O O O O O Si O O O O O O O O O O Si Si Si O Si O O O Si O O O Si Si O O Si Si Si O Si O Si Si O O Si O Si Si O Hf O O O O O O O Hf Hf O O O Hf Hf O Hf O O O Hf Hf O Hf O O O Hf O O O O O O Hf O O O O Hf O O Hf O Hf Hf O O O O Hf O Hf O O O O O Hf O Hf Hf O Hf Hf O Hf O Hf O O Al O O Bi O O O Bi O Bi O O O Al Al Al O Bi O O", "tags": "10010001001010111010110111011000110111100011001000000010111011111011000022212112122111212112221111111212121121222111112212211211122222122122212211111111111111111111", "positions_angstrom": [[0.94, 0.349, 10.09], [7.977, 2.748, 6.834], [0.426, 9.484, 7.417], [3.125, 9.64, 12.26], [2.584, 2.646, 5.707], [4.185, 0.449, 6.168], [9.515, 9.741, 5.23], [1.545, 5.669, 9.888], [2.039, 4.202, 7.733], [7.746, 1.691, 8.03], [1.188, 8.284, 10.288], [6.371, 1.012, 7.573], [2.063, 1.333, 9.46], [0.568, 9.525, 5.79], [5.596, 4.966, 13.505], [5.487, 5.66, 9.412], [1.312, 6.869, 11.011], [9.56, 9.828, 8.204], [6.282, 9.376, 10.652], [1.297, 8.131, 5.293], [8.535, 6.046, 10.141], [5.018, 0.988, 12.414], [8.597, 4.931, 5.593], [7.887, 7.785, 11.98], [7.5, 2.135, 9.547], [2.522, 3.23, 12.803], [0.085, 3.268, 6.205], [6.054, 7.164, 9.254], [5.282, 5.451, 10.976], [8.351, 9.051, 7.449], [9.152, 0.88, 8.034], [5.559, 10.349, 6.826], [1.51, 2.786, 9.794], [1.236, 4.022, 12.209], [2.138, 6.81, 7.468], [3.426, 0.97, 10.287], [9.448, 9.354, 9.745], [9.272, 3.37, 10.959], [8.4, 5.448, 12.858], [9.245, 4.48, 8.177], [2.243, 1.184, 7.859], [7.773, 6.522, 7.544], [8.77, 6.46, 11.683], [3.706, 8.209, 11.757], [9.147, 3.828, 6.668], [1.614, 5.299, 5.41], [7.887, 2.542, 11.062], [8.038, 7.598, 5.207], [1.598, 0.23, 5.457], [6.657, 4.666, 8.804], [1.607, 3.85, 6.215], [4.051, 5.562, 8.727], [10.165, 6.702, 6.573], [6.602, 9.758, 5.686], [6.554, 8.682, 12.128], [1.216, 6.734, 6.133], [2.401, 1.593, 12.666], [5.146, 7.895, 12.458], [5.398, 8.617, 9.482], [2.69, 1.112, 6.29], [5.352, 4.29, 12.091], [2.589, 7.02, 12.034], [0.244, 9.546, 10.707], [3.94, 8.324, 10.152], [3.559, 0.687, 11.898], [8.066, 5.465, 8.724], [6.598, 3.35, 11.669], [10.413, 9.542, 12.277], [8.619, 6.443, 6.171], [5.19, 9.317, 8.058], [2.451, 5.576, 8.481], [8.099, 9.102, 5.837], [5.624, 3.942, 21.976], [4.154, 7.443, 23.363], [2.859, 2.196, 23.738], [0.475, 4.169, 15.972], [5.301, 9.193, 23.788], [6.097, 5.75, 17.606], [0.733, 7.26, 18.354], [8.154, 3.944, 21.786], [6.422, 0.003, 17.065], [6.741, 5.693, 22.266], [1.49, 2.196, 22.263], [9.473, 2.81, 19.526], [1.781, 5.642, 20.153], [6.882, 5.65, 20.146], [1.491, 9.195, 22.261], [7.853, 6.144, 16.646], [0.052, 2.193, 23.79], [2.422, 0.397, 18.81], [1.718, 2.084, 20.067], [2.86, 9.198, 23.735], [2.858, 5.699, 23.737], [4.154, 0.443, 23.366], [2.735, 3.855, 19.746], [6.787, 9.669, 13.435], [0.285, 5.486, 17.655], [1.887, 4.24, 17.974], [1.36, 9.307, 15.029], [6.648, 1.683, 14.681], [2.82, 8.403, 15.992], [2.904, 7.445, 21.778], [1.705, 9.33, 20.194], [5.299, 5.692, 23.788], [2.436, 3.672, 14.337], [8.108, 5.696, 23.742], [4.323, 0.75, 19.086], [6.238, 0.395, 19.03], [0.374, 3.945, 21.976], [7.359, 7.99, 17.482], [0.375, 7.445, 21.975], [0.052, 9.194, 23.788], [9.405, 7.444, 23.368], [6.824, 3.136, 17.774], [8.383, 10.489, 18.921], [6.629, 9.116, 15.641], [6.33, 9.109, 19.982], [2.442, 3.19, 16.308], [4.153, 3.942, 23.366], [8.154, 0.444, 21.784], [0.304, 0.296, 18.49], [8.11, 2.196, 23.743], [8.156, 7.443, 21.784], [7.784, 3.834, 19.582], [9.821, 6.52, 16.142], [6.742, 2.195, 22.268], [7.127, 7.077, 14.962], [2.196, 6.526, 15.806], [4.205, 7.136, 19.086], [2.904, 0.445, 21.78], [5.626, 0.445, 21.976], [9.407, 0.443, 23.367], [0.375, 0.444, 21.972], [1.489, 5.696, 22.262], [2.344, 7.575, 19.545], [5.301, 2.193, 23.793], [6.742, 9.194, 22.266], [9.71, 0.97, 19.986], [5.628, 7.443, 21.975], [9.404, 3.944, 23.37], [8.11, 9.197, 23.741], [6.106, 7.233, 19.173], [2.902, 3.945, 21.782], [0.051, 5.695, 23.791], [6.596, 0.967, 13.105], [7.994, 1.303, 12.096], [8.864, 9.805, 15.532], [10.472, 0.021, 14.122], [2.331, 1.403, 17.054], [2.688, 9.026, 17.845], [4.287, 3.672, 16.409], [7.915, 2.459, 16.035], [4.551, 3.952, 19.199], [9.58, 9.178, 17.574], [6.879, 2.088, 20.145], [10.419, 6.575, 11.79], [4.707, 8.726, 15.522], [5.324, 4.151, 17.658], [0.425, 3.657, 10.739], [7.109, 5.536, 14.022], [7.674, 4.516, 15.394], [0.764, 5.635, 14.504], [3.899, 3.584, 12.049], [8.898, 5.121, 18.228]]}, "structure_after_r2SCAN": {"cell_angstrom": [10.5, 10.5, 29.0], "elements": "O O O O O O O O O Si O O Si Si O Si Si Si O O O O O O O Si O O O O O Si O O O O O O O O O O Si Si Si O Si O O O Si O O O Si Si O O Si Si Si O Si O Si Si O O Si O Si Si O Hf O O O O O O O Hf Hf O O O Hf Hf O Hf O O O Hf Hf O Hf O O O Hf O O O O O O Hf O O O O Hf O O Hf O Hf Hf O O O O Hf O Hf O O O O O Hf O Hf Hf O Hf Hf O Hf O Hf O O Al O O Bi O O O Bi O Bi O O O Al Al Al O Bi O O", "tags": "10010001001010111010110111011000110111100011001000000010111011111011000022212112122111212112221111111212121121222111112212211211122222122122212211111111111111111111", "positions_angstrom": [[1.005, 0.348, 10.108], [7.977, 2.748, 6.834], [0.426, 9.484, 7.417], [3.179, 9.644, 12.24], [2.584, 2.646, 5.707], [4.185, 0.449, 6.168], [9.515, 9.741, 5.23], [1.56, 5.634, 9.9], [2.039, 4.202, 7.733], [7.746, 1.691, 8.03], [1.234, 8.257, 10.221], [6.371, 1.012, 7.573], [2.132, 1.323, 9.468], [0.568, 9.525, 5.79], [5.731, 4.999, 13.503], [5.495, 5.667, 9.402], [1.348, 6.873, 10.997], [9.56, 9.828, 8.204], [6.346, 9.332, 10.642], [1.297, 8.131, 5.293], [8.565, 6.028, 10.136], [5.142, 0.927, 12.368], [8.597, 4.931, 5.593], [7.923, 7.719, 11.986], [7.551, 2.171, 9.541], [2.718, 3.234, 12.768], [0.085, 3.268, 6.205], [6.067, 7.159, 9.194], [5.347, 5.512, 10.979], [8.351, 9.051, 7.449], [9.152, 0.88, 8.034], [5.559, 10.349, 6.826], [1.64, 2.786, 9.837], [1.4, 4.023, 12.238], [2.138, 6.81, 7.468], [3.513, 0.933, 10.251], [9.493, 9.36, 9.748], [9.414, 3.353, 10.942], [8.501, 5.374, 12.839], [9.245, 4.48, 8.177], [2.243, 1.184, 7.859], [7.773, 6.522, 7.544], [8.824, 6.409, 11.684], [3.76, 8.212, 11.748], [9.147, 3.828, 6.668], [1.614, 5.299, 5.41], [8.002, 2.565, 11.048], [8.038, 7.598, 5.207], [1.598, 0.23, 5.457], [6.657, 4.666, 8.804], [1.607, 3.85, 6.215], [4.051, 5.562, 8.727], [10.165, 6.702, 6.573], [6.602, 9.758, 5.686], [6.622, 8.652, 12.128], [1.216, 6.734, 6.133], [2.55, 1.602, 12.644], [5.186, 7.919, 12.48], [5.441, 8.61, 9.471], [2.69, 1.112, 6.29], [5.493, 4.337, 12.079], [2.632, 7.031, 12.013], [0.313, 9.527, 10.681], [3.989, 8.314, 10.148], [3.673, 0.672, 11.861], [8.066, 5.465, 8.724], [6.746, 3.429, 11.634], [10.536, 9.455, 12.261], [8.619, 6.443, 6.171], [5.19, 9.317, 8.058], [2.451, 5.576, 8.481], [8.099, 9.102, 5.837], [6.147, 3.912, 21.962], [4.678, 7.413, 23.349], [3.382, 2.166, 23.724], [0.894, 4.188, 15.938], [5.824, 9.163, 23.775], [6.516, 5.745, 17.659], [1.085, 7.272, 18.392], [8.677, 3.914, 21.772], [7.158, 0.154, 17.016], [7.264, 5.663, 22.253], [2.013, 2.166, 22.25], [9.943, 2.677, 19.528], [2.256, 5.635, 20.133], [7.367, 5.596, 20.136], [2.014, 9.165, 22.247], [8.23, 6.065, 16.619], [0.575, 2.163, 23.776], [2.993, 0.359, 18.711], [2.167, 1.972, 20.014], [3.383, 9.168, 23.722], [3.381, 5.669, 23.723], [4.677, 0.413, 23.352], [3.115, 3.824, 19.732], [6.938, 9.639, 13.409], [0.703, 5.487, 17.619], [2.254, 4.198, 17.964], [1.726, 9.234, 15.012], [6.724, 1.685, 14.637], [3.233, 8.38, 15.954], [3.427, 7.415, 21.765], [2.128, 9.354, 20.156], [5.822, 5.662, 23.775], [2.791, 3.695, 14.293], [8.632, 5.666, 23.729], [4.916, 0.515, 18.986], [6.86, 0.363, 19.045], [0.897, 3.915, 21.963], [7.771, 7.973, 17.446], [0.898, 7.415, 21.962], [0.576, 9.164, 23.775], [9.928, 7.414, 23.355], [7.216, 3.107, 17.794], [9.022, 10.308, 19.049], [7.095, 9.056, 15.642], [6.876, 9.077, 19.982], [2.903, 3.243, 16.27], [4.676, 3.912, 23.353], [8.678, 0.414, 21.77], [0.856, 0.289, 18.25], [8.634, 2.166, 23.73], [8.679, 7.413, 21.771], [8.292, 3.778, 19.571], [10.199, 6.5, 16.11], [7.265, 2.165, 22.255], [7.446, 7.034, 14.965], [2.557, 6.508, 15.871], [4.659, 7.193, 19.119], [3.427, 0.415, 21.766], [6.149, 0.415, 21.963], [9.93, 0.413, 23.353], [0.899, 0.414, 21.959], [2.013, 5.666, 22.249], [2.773, 7.576, 19.537], [5.824, 2.163, 23.779], [7.265, 9.164, 22.252], [10.447, 0.876, 19.92], [6.151, 7.413, 21.962], [9.927, 3.914, 23.356], [8.633, 9.167, 23.728], [6.569, 7.205, 19.212], [3.425, 3.915, 21.768], [0.574, 5.665, 23.777], [6.711, 0.927, 13.085], [8.081, 1.313, 12.062], [9.225, 9.707, 15.355], [10.81, -0.049, 14.08], [2.957, 1.455, 17.03], [3.079, 8.971, 17.8], [4.707, 3.832, 16.378], [8.087, 2.234, 16.01], [4.906, 3.9, 19.176], [10.101, 9.128, 17.525], [7.33, 2.065, 20.128], [10.472, 6.558, 11.775], [5.149, 8.763, 15.643], [5.747, 4.152, 17.682], [0.566, 3.694, 10.761], [7.276, 5.459, 14.068], [7.893, 4.462, 15.42], [1.119, 5.676, 14.502], [4.071, 3.566, 11.97], [9.339, 5.055, 18.191]]}, "run_times": ["melt and quench of 2 cells with the learned potential PET-MAD, 64 runs (164 atoms): 3,528 to 5,524 s each on 4 vCPUs (AMD EPYC).", "r²SCAN relaxation, 128 runs (164 atoms): 132 to 892 s each on 16 vCPUs (AMD EPYC, Intel Xeon).", "HSE06 single point, 4 runs (164 atoms): 434 to 742 s each on 16 vCPUs (AMD EPYC, Intel Xeon)."]}